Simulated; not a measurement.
{"formula": "SnO", "space_group": "P4/nmm", "property": "a dopant's or impurity's charge states, levels and formation energy", "of": {"defect": "Au on Sn's site"}, "series": ["Guests on Sn's site in SnO (P4/nmm)", "Au on Sn's site in different crystals"], "results": {"r²SCAN+rVV10": {"method": {"name": "r²SCAN+rVV10 supercell at one k-point, searched from several starting structures in PBEsol, corrected for its size, and set against HSE06's band edges, with the energies of the states that are stable or nearly so from a larger supercell of 100 atoms at four k-points", "program": "VASP 6.6.1 for the supercells and the alignment of the band edges, and our DFT code for the host's permittivities, gap in HSE06 and competing phases, with our own scripts for the search, the relaxations and the size correction", "known_error": "As it's run here, against 33 measured levels of 4d and 5d metals on a site (21 in Si or Ge), this method was 0.18 eV off on average, or 14% of the gap (35% at worst), and mostly too high, where guessing mid-gap is 26% off. Any that it didn't find in the gap (5) count as at its edge. That passed our mark. As it's run here, 23 levels of single acceptors were 0.20 eV from measured ones on average, or 48% of their mean depth, and mostly too deep. It gave no value for 1 more, which may be the harder ones. For impurities of all sorts it missed our pass mark in Ge, since it lacked over a fifth of the levels and it often mistook the change from one guest to another: 29 levels were 24% of the gap off on average, and mostly too high. The tests of the method as it's run here weren't blind: the calculation, and our rules for which values count, were refined after results on those cases had been seen, though nothing was fitted to them. With earlier builds and no larger supercell, a blind test missed our pass mark on 15 acceptors, whose depths were 0.20 eV from measured ones on average (75% of the mean depth), and mostly too large. Formation energies were checked only for 8 interstitial 3d metals in Si, and were 0.43 eV (16%) from measured ones on average, and mostly too low.", "formation_energies": "They are VASP's, all raised by 0.06 eV, which is our DFT code's difference from it on single points at a charge of −1, each with its own elements. That is because VASP's PAW files here are lighter."}, "values": {"host_band_gap_in_HSE06_eV": 0.27, "stable_charges": [0, -1, -2], "transition_levels": [{"charges": "0/-1", "rests_on": "a hydrogen-like model with r²SCAN's band mass", "above_valence_band_eV": 0.11, "below_conduction_band_eV": 0.16, "kind": "shallow acceptor"}, {"charges": "-1/-2", "above_valence_band_eV": 0.19, "below_conduction_band_eV": 0.08}], "formation_energy_with_fermi_level_at_valence_band_top_eV": {"0": 2.96, "-1": 3.07, "-2": 3.26}, "formation_energy_with_fermi_level_in_mid_gap_eV": 2.93, "growth_for_these_energies": {"favours_the_defect": "most", "chemical_potentials_from_elements_at_0_K_eV": {"Au": -0.32, "Sn": 0.0}, "in_equilibrium_with": ["the phases into which the crystal would decompose, in its place", "elemental Sn", "solid AuSn₂ from the Materials Project"]}, "unpaired_electrons": {"-1": 0, "-2": 1}}, "bader_charges": {"method": "Bader's partition of r²SCAN+rVV10's density in our DFT code, on VASP's structures and spins, in units of e. They are usually much smaller than formal charges.", "by_the_cell's_charge": {"−1": {"guest": -0.26, "atom_that_it_replaces": 1.33, "nearest_neighbours": [{"element": "Sn", "count": 4, "mean_charge": 1.4, "in_the_perfect_crystal": 1.33}, {"element": "O", "count": 8, "mean_charge": -1.32, "in_the_perfect_crystal": -1.33}]}, "−2": {"guest": -0.42, "atom_that_it_replaces": 1.33, "nearest_neighbours": [{"element": "Sn", "count": 4, "mean_charge": 1.34, "in_the_perfect_crystal": 1.33}, {"element": "O", "count": 8, "mean_charge": -1.32, "in_the_perfect_crystal": -1.33}]}}}, "second_code": {"method": "Our DFT code repeated the stable states in r²SCAN+rVV10 as single points on VASP's structures and spins, with its own PAW files and its own energies of the elements. It then searched each for a lower electronic state, with the spin free and the atoms held. The structures, the band edges, any change in a larger supercell and any hydrogen-like estimate are taken from the first calculation, so those aren't checked.", "levels_above_valence_band": {"(−1/−2)": {"VASP_eV": 0.19, "dft_eV": 0.2, "difference_as_percent_of_the_gap": 5.5}}, "formation_energy_from_the_elements_in_mid_gap": {"VASP_eV": 2.56, "dft_eV": 2.61, "difference_as_percent": 2.2}, "search_by_charge": {"−1": "It found no state more than 0.05 eV lower.", "−2": "It found no state more than 0.05 eV lower."}}}, "HSE06": {"method": {"name": "HSE06 supercell at one k-point, with the atoms relaxed from where r²SCAN+rVV10 left them after a search in PBEsol, and corrected for its size, with r²SCAN+rVV10's changes of energy in a larger supercell of 100 atoms at four k-points", "program": "Our DFT code, after the semilocal runs in VASP 6.6.1, with our own scripts for the search, the relaxations and the size correction", "known_error": "As it's run here, against 33 measured levels of 4d and 5d metals on a site (21 in Si or Ge), this method was 0.12 eV off on average, or 10% of the gap (32% at worst), and mostly too high, where guessing mid-gap is 26% off. Any that it didn't find in the gap (6) count as at its edge. That passed our mark. As it's run here, 22 levels of single acceptors were 0.12 eV from measured ones on average, or 29% of their mean depth. It gave no value for 2 more, which may be the harder ones. For impurities of all sorts it missed our pass mark in Ge, since it lacked over a fifth of the levels and it often mistook the change from one guest to another: 30 levels were 24% of the gap off on average, and mostly too high. The tests of the method as it's run here weren't blind: the calculation, and our rules for which values count, were refined after results on those cases had been seen, though nothing was fitted to them."}, "values": {"host_band_gap_eV": 0.33, "stable_charges": [0, -1], "transition_levels": [{"charges": "0/-1", "rests_on": "a hydrogen-like model with r²SCAN's band mass", "above_valence_band_eV": 0.11, "below_conduction_band_eV": 0.22, "kind": "shallow acceptor"}]}, "second_code": {"method": "For a random sample, VASP repeated this study in HSE06 with its own PAW files, from the same structures of r²SCAN's, which it relaxed. It shares the host's gap, the step from the supercell's k-point to the valence-band top, the permittivity and r²SCAN's changes in a larger supercell. It tried only the spins that r²SCAN had, and made no search for a lower state.", "formation_energy_from_the_elements_in_mid_gap": {"dft_eV": 2.17, "VASP_eV": 2.17, "difference_as_percent": 0.1}, "result": "Neither code has a settled deep level."}}, "DD-RSH-CAM": {"method": {"name": "DD-RSH-CAM supercell at one k-point, with the atoms relaxed from where r²SCAN+rVV10 left them after a search in PBEsol, and corrected for its size, with r²SCAN+rVV10's changes of energy in a larger supercell of 100 atoms at four k-points", "program": "Our DFT code, after the semilocal runs in VASP 6.6.1, with our own scripts for the search, the relaxations and the size correction", "known_error": "As it's run here, against 31 measured levels of 4d and 5d metals on a site (21 in Si or Ge), this method was 0.17 eV off on average, or 13% of the gap (32% at worst), and mostly too high, where guessing mid-gap is 25% off. Any that it didn't find in the gap (6) count as at its edge. That passed our mark. It gave no value for 2 more. As it's run here, 20 levels of single acceptors were 0.53 eV from measured ones on average, or 122% of their mean depth, and mostly too deep. We count that as a miss. It gave no value for 4 more, which may be the harder ones. For impurities of all sorts it missed our pass mark in Ge, since it lacked over a fifth of the levels and it often mistook the change from one guest to another: 30 levels were 23% of the gap off on average, and mostly too high. The tests of the method as it's run here weren't blind: the calculation, and our rules for which values count, were refined after results on those cases had been seen, though nothing was fitted to them."}, "values": {"host_band_gap_eV": 0.56, "stable_charges": [0, -1, -2], "transition_levels": [{"charges": "0/-1", "rests_on": "a hydrogen-like model with r²SCAN's band mass", "above_valence_band_eV": 0.11, "below_conduction_band_eV": 0.45, "kind": "shallow acceptor"}, {"charges": "-1/-2", "above_valence_band_eV": 0.55, "below_conduction_band_eV": 0.01, "doubt": "One of its states may have a widely spread carrier, so it is less sure"}]}, "second_code": {"method": "For a random sample, VASP repeated this study in DD-RSH-CAM with its own PAW files, from the same structures of r²SCAN's, which it relaxed. It shares the host's gap, the step from the supercell's k-point to the valence-band top, the permittivity and r²SCAN's changes in a larger supercell. It tried only the spins that r²SCAN had, and made no search for a lower state.", "levels_above_valence_band": {"(−1/−2)": {"dft_eV": 0.55, "VASP_eV": 0.53, "difference_as_percent_of_the_gap": -3.0}}}}}, "agreement": "The functionals r²SCAN+rVV10, HSE06 and DD-RSH-CAM agree that this defect can turn negative (an acceptor level), but not on its charges: in r²SCAN+rVV10 and DD-RSH-CAM it is stable at a charge of 0, −1 and −2; in HSE06 at 0 and −1. A level counts here however deep it is, and needn't dope the crystal. Of the levels that can be compared, (−1/−2) differs most: r²SCAN+rVV10 and DD-RSH-CAM put it 70% and 98% of the way up their gaps, and differ by 28% of the gap. These results aren't independent: the hybrids start from r²SCAN+rVV10's structures and spins, or from each other's, and try no other charge, and r²SCAN+rVV10 takes HSE06's band edges.", "formation_energy_from_the_elements_in_mid_gap": {"about": "The guest comes from its element at 0 K, and any atom that it replaces returns to its own, so no compound limits their chemical potentials. The Fermi level is in the middle of HSE06's gap, and each method has its own lowest charge there. The elements have r²SCAN's structures and magnetic orders in each method, but for weak moments and moves worth under 0.05 eV, and any change that r²SCAN found in a larger supercell is added in each. Unless it's noted otherwise, the r²SCAN and rev-vdW-DF2 values are VASP's, shifted by our DFT code's difference from it on single points in r²SCAN. The HSE06 value comes from the same code and supercells as its levels, with no dispersion forces. The rev-vdW-DF2 value comes from single points in VASP on r²SCAN's structures and spins, at each charge within 0.5 eV of the lowest in r²SCAN. HSE06's and rev-vdW-DF2's formation energies haven't been checked against measurements.", "r²SCAN+rVV10": {"program": "VASP, shifted towards our DFT code", "charge": -1, "energy_eV": 2.61}, "HSE06": {"program": "our DFT code", "charge": -1, "energy_eV": 2.17, "by_charge_with_fermi_level_at_valence_band_top_eV": {"−1": 2.34}}, "rev-vdW-DF2": {"program": "VASP, shifted towards our DFT code", "charge": -1, "energy_eV": 2.57}, "agreement": {"on_the_sign": "they agree", "spread_eV": 0.44, "spread_as_percent_of_the_mean_size": 18}}, "explaining_quantities": {"about": "These are for the first supercell, and the charges that came out stable, except those whose energy is only an estimate. Each functional relaxes from the last one's structure, and stops once it's predicted to gain under 8 meV more (16 in r²SCAN, after its first step), so distances may be a few hundredths of an Å off its own minimum, or still the last one's. One k-point can split bonds that should be equal, by as much as 6% for a soft centre in a narrow gap, and so a splitting of that size doesn't show a real distortion. A guest's move off its site may be false too. Orbitals are Kohn–Sham ones at the supercell's one k-point, which misses the band edges, and count from that functional's own valence-band top with no correction for the cell's charge, so they aren't transition levels. The nearest atoms needn't all be bonded.", "host_band_edges_on_r²SCAN+rVV10's_structure_with_the_mean_potentials_aligned": {"r²SCAN+rVV10": {"valence_band_top_eV": 0.0, "conduction_band_bottom_eV": 0.03}, "HSE06": {"valence_band_top_eV": -0.16, "conduction_band_bottom_eV": 0.11}}, "host_static_permittivity_in_r²SCAN_principal_values": [12.6, 22.2, 22.2], "r²SCAN+rVV10": {"moments_and_shares": "within VASP's atomic spheres", "nearest_atoms_of_the_replaced_atom_Å": {"O": [2.22, 2.22, 2.22, 2.22]}, "by_charge": {"-1": {"nearest_atoms_Å": {"O": [2.89, 2.9, 2.95, 2.96, 3.39, 3.4, 3.41, 3.42], "Sn": [2.97, 3.02, 3.04, 3.05]}, "guest_off_its_site_Å": 0.87, "largest_move_of_a_host_atom_Å": 0.2, "the_cell's_moment_μB": 0, "highest_filled_orbital": {"eV": -0.45, "percent_on_the_guest": 8}, "lowest_empty_orbital": {"eV": 0.2, "percent_on_the_guest": 13}}, "-2": {"nearest_atoms_Å": {"O": [2.97, 2.98, 3.01, 3.01, 3.35, 3.35, 3.36, 3.37], "Sn": [2.98, 3.0, 3.0, 3.01]}, "guest_off_its_site_Å": 0.9, "largest_move_of_a_host_atom_Å": 0.23, "the_cell's_moment_μB": 1, "moment_on_the_guest_μB": 0.08, "highest_filled_orbital": {"eV": 0.03, "percent_on_the_guest": 9}, "lowest_empty_orbital": {"eV": 0.16, "percent_on_the_guest": 12}}}}, "HSE06": {"moments_and_shares": "Hirshfeld's and Voronoi's, in our DFT code", "nearest_atoms_of_the_replaced_atom_Å": {"O": [2.21, 2.21, 2.21, 2.21]}, "by_charge": {"-1": {"nearest_atoms_Å": {"O": [2.91, 2.91, 2.94, 2.97, 3.41, 3.43, 3.43, 3.45], "Sn": [2.99, 3.03, 3.07, 3.07]}, "guest_off_its_site_Å": 0.86, "largest_move_of_a_host_atom_Å": 0.21, "the_cell's_moment_μB": 0, "highest_filled_orbital": {"eV": -0.45, "percent_on_the_guest": 6}, "lowest_empty_orbital": {"eV": 0.57, "percent_on_the_guest": 17}}}}, "DD-RSH-CAM": {"moments_and_shares": "Hirshfeld's and Voronoi's, in our DFT code", "nearest_atoms_of_the_replaced_atom_Å": {"O": [2.2, 2.2, 2.2, 2.2]}, "by_charge": {"-1": {"nearest_atoms_Å": {"O": [2.94, 2.95, 2.95, 2.99, 3.39, 3.4, 3.41, 3.44], "Sn": [2.99, 3.04, 3.09, 3.09]}, "guest_off_its_site_Å": 0.9, "largest_move_of_a_host_atom_Å": 0.22, "the_cell's_moment_μB": 0, "highest_filled_orbital": {"eV": -0.44, "percent_on_the_guest": 6}, "lowest_empty_orbital": {"eV": 0.84, "percent_on_the_guest": 18}}, "-2": {"nearest_atoms_Å": {"Sn": [3.01, 3.04, 3.05, 3.05], "O": [3.01, 3.02, 3.03, 3.04, 3.35, 3.35, 3.37, 3.37]}, "guest_off_its_site_Å": 0.92, "largest_move_of_a_host_atom_Å": 0.26, "the_cell's_moment_μB": 1, "moment_on_the_guest_μB": 0.17, "highest_filled_orbital": {"eV": 0.08, "percent_on_the_guest": 13}, "lowest_empty_orbital": {"eV": 0.79, "percent_on_the_guest": 17}}}}}, "structure": {"host": {"relaxed_in": "r²SCAN+rVV10", "relaxed_by": "our DFT code", "origin_choice": 2, "cell": {"a": 3.795, "c": 4.767}, "sites": [["Sn", "2c", 0.25, 0.25, 0.2403], ["O", "2a", 0.75, 0.25, 0]], "starting_structure": "a measured one from the Crystallography Open Database"}, "defect_in_r²SCAN+rVV10": {"supercell_vectors_Å": [[7.589, -3.795, 4.767], [3.795, 7.589, -4.767], [-3.795, 7.589, 4.767]], "the_16_nearest_atoms_from_the_guest_by_charge_Å": {"-1": [["O", -2.03, -0.01, -2.05], ["O", 0.02, 2.01, -2.09], ["O", 2.03, -0.03, -2.15], ["O", -0.02, -2.07, -2.11], ["Sn", 1.78, 1.78, 1.58], ["Sn", 1.82, -1.81, 1.6], ["Sn", -1.82, -1.83, 1.6], ["Sn", -1.84, 1.82, 1.6], ["O", -0.02, 1.87, 2.83], ["O", -0.01, -1.88, 2.84], ["O", 1.87, 0.0, 2.85], ["O", -1.92, 0.01, 2.83], ["Sn", 3.74, -0.03, -0.92], ["Sn", 0.03, 3.76, -0.92], ["Sn", 0.0, -3.79, -0.9], ["Sn", -3.81, 0.03, -0.91]], "-2": [["O", -2.05, -0.01, -2.15], ["Sn", 1.81, 1.81, 1.51], ["O", 0.01, 2.05, -2.17], ["Sn", 1.85, -1.81, 1.53], ["Sn", -1.82, -1.84, 1.53], ["O", -0.01, -2.07, -2.19], ["Sn", -1.83, 1.84, 1.53], ["O", 2.05, 0.0, -2.21], ["O", 0.02, -1.88, 2.77], ["O", 0.0, 1.88, 2.77], ["O", -1.91, 0.01, 2.76], ["O", 1.9, 0.02, 2.78], ["Sn", 3.73, -0.01, -0.95], ["Sn", 0.01, -3.77, -0.94], ["Sn", 0.03, 3.77, -0.95], ["Sn", -3.77, 0.03, -0.94]]}}}, "notes": {"on all the methods": ["Charges from +3 to −3 were calculated, in a supercell of 48 atoms whose images lie 9.7 Å apart. There, at one mean-value k-point, away from Γ, VASP relaxed 27 defect structures with PBEsol, and then, with r²SCAN+rVV10, the best at each charge that the defect held. A relaxation stops, often at its first step in the second functional, once it is predicted to gain under 4 meV more in the first or 8 meV in the second (16 after its first step), and that gain is counted. One that runs out of steps may have up to 50 meV left. The size correction (after Kumagai and Oba) uses a static permittivity of 13 to 22 by axis. That permittivity may not be converged. Of the structures in PBEsol, 12 began from random distortions, at charges of −1, −2 and −3. Where PBEsol left other forms near the best there, the lowest few were relaxed in r²SCAN+rVV10 too. That stage found no clearly lower state that is counted. Since the first supercell's size can decide between close structures, one more of them, at a charge of −1, was relaxed in r²SCAN+rVV10 in a larger one too. No clearly lower state came of that.", "Only the nearest neighbours are listed, so longer bonds may be left out.", "Every value leaves out spin–orbit coupling. It is strong in the 5d shell of Au, so any level or spin that involves that shell is less sure.", "The host was relaxed with its symmetry kept. On a coarser k-mesh that both codes took, VASP's gap with the supercell's PAW files differs from our DFT code's in HSE06 by +0.017 eV (+6.2%), and in DD-RSH-CAM by +0.030 eV (+8.4%).", "DD-RSH-CAM's share of exact exchange comes from the electronic permittivity in r²SCAN, and wasn't made self-consistent. Fitted to the screening in the random-phase approximation on r²SCAN's bands, its inverse range is 1.30 Å⁻¹.", "The search can still miss a lower structure. In 91 settled defects of a random sample, twelve further random starting structures at each charge that they held lowered the least energy at some Fermi level by over 0.1 eV in 11, in r²SCAN's first supercell. The median of those falls was 0.4 eV (17% of the gap), and the largest 1.9 eV. Counting unstable charges too, 27 of 424 states fell by over 0.1 eV. This record's values include no such further random structures.", "To scale any error here, 0.1 eV is 37% of this crystal's gap in HSE06. The tests and other runs of ours that the methods' notes cite mostly used earlier builds of the programs."], "on r²SCAN+rVV10": ["Aligned by the mean electrostatic potential, HSE06's valence-band top lies 0.16 eV below r²SCAN+rVV10's, and its conduction-band bottom 0.08 eV above r²SCAN+rVV10's, whose gap is 0.03 eV with the supercell's settings. Since its bands meet or nearly do, r²SCAN+rVV10's edges needn't be the same states as HSE06's, so whatever rests on them is rough. Unless it is said below, a deep level stays put while those edges move, so its depth changes by that edge's shift.", "With r²SCAN+rVV10, VASP also relaxed the states that are stable or nearly so in a larger supercell, of 100 atoms whose images lie 12.3 Å apart, and corrected them likewise. That changed their energies by +0.17 eV at −1, +0.06 eV at −2 and −0.02 eV at −3. In that cell they and the perfect crystal were last relaxed with four k-points in place of one, which by itself changed their energies by up to 0.03 eV, except that a state with a trapped or a widely spread carrier kept one, and takes that change from a state without it. The results include those changes, while the structures are the first cell's. Any other charge takes the change of the nearest one that was repeated. Counting from the valence-band top, the first cell alone gave (0/−1) shallow, about 0.11 eV from the valence-band top by a hydrogen-like model. A still larger cell might move (−1/−2) and the formation energy by up to as much again, either way.", "The level (0/−1) is shallow: no deeper state of its hole was found by a search that began in PBEsol, and a hydrogen-like model with a calculated band mass of 2.6 free-electron masses binds it by roughly 0.11 eV. At a charge of −1 and −2 the hole has a wide orbital made of the band's own states, so that hole's energy is counted from the valence-band top, and moves with it from r²SCAN to HSE06.", "At a charge of −1, it has 8 O at 2.89 to 3.42 Å and 4 Sn at 2.97 to 3.05 Å, where Sn had 4 O at 2.22 Å, and lies 0.9 Å off the site. At a charge of −2, with one unpaired electron and 33% of the atoms' spin on one Au and four Sn, it has 8 O at 2.97 to 3.37 Å and 4 Sn at 2.98 to 3.01 Å, where Sn had 4 O at 2.22 Å, and lies 0.9 Å off the site.", "These energies put the crystal 40 meV per atom above its competing phases of other formulas, so it is taken as level with them, which narrows the chemical potentials' range or fixes them.", "Where Au has a partly filled d or f shell, its levels are less sure, since r²SCAN misplaces such a shell. That near the conduction-band bottom, and at so high a charge, (−1/−2) may not lie in the gap at all, given the error of the correction for the cell's size.", "With the Fermi level at the valence-band top, the formation energy is 3.55 eV at a charge of −3. By these runs that charge is never stable, and in a larger cell the defect may not keep it.", "O₂ is taken as no richer than at 1000 K and 1 bar, and all else is at 0 K.", "The supercell's shape and volume were held, and the strain around this Au reaches its images, so the formation energies may be too high or too low.", "The chemical potentials rest on energies at 0 K in r²SCAN+rVV10, by our DFT code, of the elements, the host and any competing phases, each relaxed within its symmetry and searched for lower magnetic states in small cells. Those phases were picked from lists of known and predicted crystals by earlier calculations and learned potentials' estimates, so one may have been missed. Unmeasured cells that seem to be only the host with a little of the guest weren't counted."], "on HSE06": ["Our DFT code then relaxed the perfect cell and four of the defect's structures in HSE06, on the same lattice but without dispersion forces. The perfect cell's atoms moved by up to 0.02 Å, which gained 0.05 eV, and the defect's structures were given the same moves beforehand. The valence-band top and the gap of 0.33 eV are HSE06's by our DFT code for the crystal's own cell, whose atoms were relaxed likewise, but on a k-mesh and with its symmetry kept. That widened the gap by 0.06 eV.", "At each structure's end our DFT code searched for a lower electronic state, with the net spin free. The atoms were held in that search, so it can miss a state that is lower only once they have moved. For the states that count it found none more than 0.03 eV lower.", "With r²SCAN+rVV10, VASP also relaxed the states that are stable or nearly so in a larger supercell, of 100 atoms whose images lie 12.3 Å apart, and corrected them likewise. That changed their energies by +0.17 eV at −1, +0.06 eV at −2 and −0.02 eV at −3. In that cell they and the perfect crystal were last relaxed with four k-points in place of one, which by itself changed their energies by up to 0.03 eV, except that a state with a trapped or a widely spread carrier kept one, and takes that change from a state without it. HSE06 wasn't run in that cell, and its energies at those charges are given the same changes. A still larger cell might move a level by up to as much again, either way. Any other charge takes the change of the nearest one that was repeated.", "As the Fermi level rises through the gap, the defect's charge goes from 0 to −1. (0/−1) is shallow: no deeper state of its hole was found, and a hydrogen-like model with a calculated band mass of 2.6 free-electron masses binds it by roughly 0.11 eV. No positive state was found to be stable in the gap.", "Counting from the valence-band top, the study from r²SCAN+rVV10's energies, in HSE06's gap of 0.27 eV on r²SCAN's structure, has (0/−1) shallow, about 0.11 eV from the valence-band top by a hydrogen-like model; (−1/−2) at 0.19 eV.", "At a charge of −1, it has 8 O at 2.91 to 3.45 Å and 4 Sn at 2.99 to 3.07 Å, where Sn had 4 O at 2.21 Å, and lies 0.9 Å off the site.", "In HSE06 some of the charge is in a band at a charge of 0, so that state is left out.", "The defect's own relaxation in HSE06 gained 0.03 eV at −1, 0.01 eV at −2 and 0.02 eV at −3. At a charge of −1 a carrier has a wide orbital, which in so small a cell gains up to 0.16 eV too much by exchange with itself, so it may be bound that much less.", "Where Au has a partly filled d or f shell, its levels are less sure, since its starting structures and spins come from semilocal functionals, and a hybrid too can misplace such a shell.", "These further numbers aren't settled. A state at a charge of 0 isn't counted, since some of the charge is in a band. If it is counted, then by HSE06's own states, at 0, −1, −2 and −3, (0/−1) lies 0.20 eV inside the valence band. The energy of so spread a hole depends on the cell. At its one k-point, the perfect crystal's highest filled level lies 0.27 eV below the valence-band top, and the hole gains up to 0.16 eV by exchange with itself.", "A shallow level's depth isn't the hybrid's own, since the model takes the mass and permittivity that the study in r²SCAN used."], "on DD-RSH-CAM": ["Our DFT code then relaxed the perfect cell and four of the defect's structures in DD-RSH-CAM, on the same lattice but without dispersion forces. The perfect cell's atoms moved by up to 0.03 Å, which gained 0.26 eV, and the defect's structures were given the same moves beforehand. The valence-band top and the gap of 0.56 eV are DD-RSH-CAM's by our DFT code for the crystal's own cell, whose atoms were relaxed likewise, but on a k-mesh and with its symmetry kept. That widened the gap by 0.20 eV. DD-RSH-CAM's share of exact exchange falls from 100% at short range to 13% at long range, which is the inverse of the crystal's electronic permittivity, and is half way between at 0.4 Å.", "At each structure's end our DFT code searched for a lower electronic state, with the net spin free. The atoms were held in that search, so it can miss a state that is lower only once they have moved. For the states that count it found none more than 0.03 eV lower.", "With r²SCAN+rVV10, VASP also relaxed the states that are stable or nearly so in a larger supercell, of 100 atoms whose images lie 12.3 Å apart, and corrected them likewise. That changed their energies by +0.17 eV at −1, +0.06 eV at −2 and −0.02 eV at −3. In that cell they and the perfect crystal were last relaxed with four k-points in place of one, which by itself changed their energies by up to 0.03 eV, except that a state with a trapped or a widely spread carrier kept one, and takes that change from a state without it. DD-RSH-CAM wasn't run in that cell, and its energies at those charges are given the same changes. A still larger cell might move a level by up to as much again, either way. Any other charge takes the change of the nearest one that was repeated.", "As the Fermi level rises through the gap, the defect's charge goes from 0 to −1, then −2. (0/−1) is shallow: no deeper state of its hole was found, and a hydrogen-like model with a calculated band mass of 2.6 free-electron masses binds it by roughly 0.11 eV. (−1/−2) lies 0.55 eV above the valence-band top and 0.01 eV below the conduction-band bottom. No positive state was found to be stable in the gap.", "Counting from the valence-band top, the study from r²SCAN+rVV10's energies, in HSE06's gap of 0.3 eV, has (0/−1) shallow, about 0.11 eV from the valence-band top by a hydrogen-like model; (−1/−2) at 0.19 eV. That puts (−1/−2) 0.08 eV below HSE06's conduction-band bottom.", "At a charge of −1, it has 8 O at 2.94 to 3.44 Å and 4 Sn at 2.99 to 3.09 Å, where Sn had 4 O at 2.20 Å, and lies 0.9 Å off the site. At a charge of −2, with one unpaired electron and 38% of the atoms' spin on one Au and three Sn, it has 4 Sn at 3.01 to 3.05 Å and 8 O at 3.01 to 3.37 Å, where Sn had 4 O at 2.20 Å, and lies 0.9 Å off the site.", "In DD-RSH-CAM some of the charge is in a band at a charge of 0, so that state is left out.", "The defect's own relaxation in DD-RSH-CAM gained 0.05 eV at −1, 0.03 eV at −2 and 0.03 eV at −3.", "Where Au has a partly filled d or f shell, its levels are less sure, since its starting structures and spins come from semilocal functionals, and a hybrid too can misplace such a shell. That near the conduction-band bottom, and at so high a charge, (−1/−2) may not lie in the gap at all, given the error of the correction for the cell's size.", "These further numbers aren't settled. A state at a charge of 0 isn't counted, since some of the charge is in a band. If it is counted, then by DD-RSH-CAM's own states, at 0, −1, −2 and −3, (0/−1) lies 0.05 eV inside the valence band. The energy of so spread a hole depends on the cell. At its one k-point, the perfect crystal's highest filled level lies 0.26 eV below the valence-band top, and the hole gains up to 0.26 eV by exchange with itself.", "A shallow level's depth isn't the hybrid's own, since the model takes the mass and permittivity that the study in r²SCAN used. In our tests on oxides of Zn, Cd or main-group metals, DD-RSH-CAM's gap was usually wider than the measured one, in nine of them by 0.7 eV on average. So this gap may be too wide, and levels may lie nearer one edge or both than is given."]}, "run_times": ["HSE06 single point, with a search for lower states, in our DFT code (48 atoms): 163 s on 8 vCPUs (AMD EPYC).", "HSE06 relaxation, with a search for lower states, in our DFT code, 5 runs (48 atoms): 127 to 906 s each on 8 vCPUs (AMD EPYC, Intel Xeon).", "HSE06 band edges of the host in our DFT code (4 atoms): 5 s on 16 vCPUs (AMD EPYC).", "HSE06 relaxation of the host's own cell in our DFT code (4 atoms): 30 s on 8 vCPUs (Intel Xeon).", "HSE06 band edges of the host in our DFT code (4 atoms): 15 s on 8 vCPUs (AMD EPYC).", "DD-RSH-CAM single point, with a search for lower states, in our DFT code (48 atoms): 249 s on 8 vCPUs (AMD EPYC).", "DD-RSH-CAM relaxation, with a search for lower states, in our DFT code, 5 runs (48 atoms): 233 to 1,073 s each on 8 vCPUs (AMD EPYC, Intel Xeon).", "DD-RSH-CAM band edges of the host in our DFT code (4 atoms): 12 s on 16 vCPUs (AMD EPYC).", "DD-RSH-CAM relaxation of the host's own cell in our DFT code (4 atoms): 20 s on 8 vCPUs (AMD EPYC).", "DD-RSH-CAM band edges of the host in our DFT code (4 atoms): 45 s on 8 vCPUs (Intel Xeon).", "HSE06 single point of a reference in our DFT code, 2 runs (1 to 2 atoms): 15 to 22 s each on 8 vCPUs (AMD EPYC).", "r²SCAN+rVV10 single point, with a search for lower states, in our DFT code, 3 runs (48 atoms): 29 to 69 s each on 8 vCPUs (AMD EPYC).", "r²SCAN+rVV10 single point of a reference in our DFT code, 2 runs (1 to 2 atoms): 4 to 8 s each on 8 vCPUs (Intel Xeon)."]}